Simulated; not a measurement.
{"material": "amorphous Ta₇₇Si₂₃", "nominal_atomic_percent": {"Si": 23.0, "Ta": 77.0}, "how_its_cells_were_made": "The learned potential PET-MAD-S 1.6 cooled 6 melts of about 100 atoms (starting temperature 3300 to 3700 K) at 36 to 40 K/ps, with its pressure corrected to DFT's, to 45% of their starting temperature, and then to 300 K in a few ps. VASP, in r²SCAN at one k-point, without spin, then relaxed each glass's atoms and volume at 0 K. So fast a quench leaves more disorder than a real glass has, and the composition may really crystallise or unmix.", "cell": "Number 5 of 6. One cell's values scatter about the glass's.", "atoms_in_the_cell": {"Si": 23, "Ta": 76}, "structure": {"method": "A learned potential's quench, relaxed in r²SCAN by VASP.", "cubic_cell_side_angstrom": 11.953, "positions_angstrom": {"Si": [[0.94, 3.58, 2.63], [4.54, 7.96, 5.45], [4.76, 3.24, 3.05], [10.98, 2.16, 1.81], [0.61, 8.61, 4.41], [8.23, 4.84, 8.32], [4.91, 2.55, 10.9], [2.69, 4.76, 7.47], [3.61, 10.77, 9.92], [0.2, 10.84, 6.22], [6.62, 11.7, 2.13], [11.78, 0.75, 9.73], [9.9, 6.28, 2.93], [0.06, 4.84, 10.38], [5.71, 1.94, 6.72], [10.91, 9.71, 11.72], [6.31, 5.97, 6.69], [7.74, 11.11, 11.74], [0.41, 7.21, 0.33], [4.87, 5.91, 10.28], [5.12, 7.1, 1.99], [1.39, 1.32, 6.17], [7.73, 9.43, 8.07]], "Ta": [[1.93, 11.61, 8.13], [2.64, 2.13, 4.06], [6.28, 10.28, 9.94], [8.84, 1.01, 2.58], [3.25, 2.31, 7.6], [4.36, 8.45, 10.53], [2.81, 3.94, 10.08], [2.52, 9.51, 6.05], [4.88, 4.79, 0.81], [7.96, 10.65, 4.17], [8.82, 1.26, 5.45], [4.12, 0.31, 2.64], [10.05, 2.94, 9.81], [6.19, 1.21, 4.26], [7.01, 4.35, 10.69], [1.75, 11.2, 3.96], [7.92, 2.21, 8.06], [6.3, 2.25, 1.23], [5.52, 4.08, 8.37], [10.14, 3.81, 6.67], [2.57, 1.16, 10.48], [6.84, 7.15, 8.98], [10.78, 11.12, 3.99], [9.91, 8.49, 4.28], [11.21, 6.21, 5.32], [11.9, 8.36, 6.97], [0.61, 6.48, 2.82], [4.08, 6.89, 7.81], [0.43, 2.54, 11.62], [1.08, 4.0, 5.43], [7.48, 7.94, 2.84], [3.96, 0.2, 5.91], [10.95, 0.98, 7.22], [9.46, 7.36, 7.61], [10.16, 0.26, 11.8], [6.9, 7.38, 11.81], [5.14, 0.65, 8.85], [1.13, 10.6, 10.92], [9.08, 10.07, 1.62], [7.84, 5.39, 1.51], [5.72, 5.94, 4.13], [10.18, 3.91, 3.68], [5.2, 10.19, 4.28], [0.32, 5.77, 7.95], [2.87, 7.65, 0.87], [2.92, 10.53, 0.96], [4.45, 3.97, 5.6], [2.09, 8.75, 8.75], [11.13, 10.27, 8.94], [8.96, 3.02, 0.51], [1.8, 4.98, 0.55], [10.93, 4.86, 0.86], [8.42, 6.03, 4.97], [5.11, 0.07, 11.81], [6.79, 11.44, 6.65], [7.37, 3.75, 5.95], [11.62, 1.7, 4.33], [9.56, 10.29, 6.53], [3.16, 5.29, 3.05], [0.41, 9.45, 1.93], [9.85, 7.59, 0.82], [4.81, 9.71, 7.67], [3.0, 8.49, 3.35], [7.33, 3.58, 3.32], [5.57, 9.54, 1.32], [2.14, 6.64, 5.6], [0.69, 2.86, 8.51], [7.4, 1.5, 10.7], [11.42, 7.64, 9.96], [7.12, 8.43, 5.83], [9.29, 5.89, 10.48], [3.13, 2.52, 1.05], [2.19, 6.63, 10.25], [8.79, 11.78, 9.01], [1.09, 0.63, 1.77], [8.87, 8.95, 10.37]]}}, "density": {"method": "The volume that VASP's r²SCAN gave after the learned potential's quench.", "known_error": "Against 31 measured amorphous metals it was 3% high on average, and its root-mean-square error in a change was 9%.", "g_per_cm3": 14.0}, "resistivity": {"method": "Calculated by the Kubo–Greenwood formula, in r²SCAN without spin, by our plane-wave PAW DFT code, at 500 eV on a shifted 3×3×3 mesh. The formula's delta function is broadened to a half-width of 0.1 eV at 1/e of its height. The conductivity is averaged over the axes. The structure is VASP's relaxed one, with no thermal motion, so the temperature enters only by the Fermi function. Spin–orbit coupling, localisation beyond the cell, and a real sample's impurities, voids and surfaces are left out.", "known_error": "It narrowly missed our bar on 93 measured amorphous metals with under 40% of Mn, Fe and Co. It was about 10% low on average, and the root-mean-square error of the logarithm was 26% (32% among films), against 53% for one constant. By a split made afterwards, the 71 that are based on transition metals give 21% against 28%, with 83% of clearly different pairs in the right order, where our bar is 85%. All ten that measure over 300 µΩ cm came out at 0.4 to 0.7 of that. Only one of the 93 held nitrogen, and none was a boride or phosphide of an early transition metal.", "at_300_k_microohm_cm": 191.0, "at_other_broadenings_microohm_cm": {"0.05 eV": 212.0, "0.2 eV": 190.0, "0.4 eV": 176.0}, "notes_on_the_results": {"cautions": ["Among the checked alloys that were calculated at 100 to 200 µΩ cm, one constant did as well as this method (22%), so a small difference from another such alloy may not be real."]}}, "density_of_states": {"method": "Our sums over the same levels, in r²SCAN without spin, by our plane-wave PAW DFT code, each broadened by exp(−x²/s²) with s = 0.15 eV, and counting both spins.", "known_error": "It wasn't checked against measurements. A measured Sommerfeld coefficient is larger than the bare one, by the electrons' coupling to vibrations and spins.", "at_the_fermi_level_per_ev_and_atom": 0.6}, "run_times": ["r²SCAN ground state and Kubo–Greenwood sums in our DFT code (99 atoms): 269 s on 16 vCPUs (AMD EPYC)."]}